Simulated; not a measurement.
{"material": "amorphous SiO₂/largely crystalline HfO₂ with an oxide layer of 50% Dy and 50% Hg", "family": "dipole layers between amorphous silica and largely crystalline hafnia", "design": {"dopant": "Hg", "codopant": "Dy", "share": 50}, "added_cations_1e14_per_cm2": {"Dy": 3.63, "Hg": 3.63}, "method": "Learned potentials made this structure. NEP89 quenched the two films, and PET-MAD relaxed them, and then, with every mass set to 25 u, melted the middle of the stack at 5000 K, held it at 3200 K for 4.5 ps, cooled it to 1400 K in 9 ps and then to 100 K, and relaxed it. r²SCAN in our DFT code at 500 eV (PAW, Γ point, dipole correction) then relaxed it for up to 12 steps, towards 0.12 eV/Å. Atoms tagged 0 stayed where the potentials put them, and those tagged 2 moved as one body. The undoped stacks' and crystalline oxides' values were calculated beforehand in our DFT code, with the same PAW files. A threshold shift is the vacuum step of a blank, which is the same stack with a layer of HfO₂, less this stack's. The learned potential is poor for open 4f shells, so it melted Y in place of Dy, and only the DFT relaxation tells the two apart. There Dy is trivalent, with its 4f electrons held in the core, so their levels are left out of the gap.", "check_against_measurements": "This method missed its check: for six elements, differences between mean shifts were 0.32 V off, where 0.25 was allowed and predicting no change gives 0.44. That supports a large change's direction, and not its size. The other quantities are unchecked. Measured with Dy alone, in other stacks: about −0.25 V from a 1 nm cap, of which an unknown share reached the interface (Van Elshocht et al., Journal of Vacuum Science and Technology B 27, 209, 2009). No measured shift was compared for Hg.", "limits": "There is no silicon channel, gate metal or fixed charge, and the layer was put at the interface by hand. The potentials have no explicit long-range electrostatics. PET-MAD's energies favour large dipoles more than r²SCAN's do, so it probably exaggerates differences between layers. The slab's free faces can set its gap. The melt's height is fixed by an assumed volume for each oxide, which the added thickness mostly repeats.", "note": "This is one small glass. Its step scatters from glass to glass by 0.6 to 1.2 V, depending on the layer, so only the mean of many is a prediction. A state's shares are as our DFT code divides it among the atoms, and another division would give other shares.", "caution": "Some of these results are doubtful; see the notes after them.", "zero_of_the_shifts": "The blank only adds HfO₂ to HfO₂, which should shift nothing, yet its vacuum step lies 0.26 ± 0.05 V from that of the stack with no layer, for an unknown cause. So the zero of these shifts is unsure by about that much, and those from the blank were mostly more negative than the measured ones.", "r2SCAN": {"vacuum_step_hafnia_less_silica_eV": -1.233, "slab_gap_eV": 3.113, "highest_filled_state_shares": {"O": 0.94, "Si": 0.0, "Hf": 0.05, "Dy": 0.0, "Hg": 0.01}, "lowest_empty_state_shares": {"O": 0.53, "Si": 0.02, "Hf": 0.03, "Dy": 0.01, "Hg": 0.4}, "threshold_shift_V": -0.034, "largest_force_left_eV_per_angstrom": 0.068, "dopants": {"Dy": {"effective_coordination_number": 5.7, "oxygen_bond_angstrom": 2.285, "share_of_its_oxygens_on_Si": 0.43, "share_of_its_oxygens_on_Hf": 0.61}, "Hg": {"effective_coordination_number": 2.29, "oxygen_bond_angstrom": 2.054, "share_of_its_oxygens_on_Si": 0.38, "share_of_its_oxygens_on_Hf": 0.62}}, "Si_O_Si_bridges": 44, "oxygens_on_one_Si": 9, "O_O_bonds": 0}, "structure_from_the_learned_potentials": {"cell_angstrom": [10.5, 10.5, 29.0], "elements": "O O Si O O O O O O Si Si O Si Si Si O O O Si O O O Si O O O Si Si O O Si O O O Si O Si O O Si O O O O O Si O Si O Si Si O O Si Si Si O O O O O Si O O O O Si Si O O O O Hf O O Hf Hf O O Hf O O O Hf O O O O O O O O O Hf O O O Hf Hf O O Hf O Hf O O Hf O Hf O Hf O O O Hf O Hf Hf O O O O O Hf Hf O Hf Hf Hf Hf O O O O O O Hf O O O O Hf O O Dy O Dy O O Hg O Hg O Dy O O O O Hg Hg Dy O", "tags": "011110111000001011111011111000010110111000100010011000110110111011010101211221211111222112112222112221111222212121111222221121121111112211222222111111111111111111", "positions_angstrom": [[4.499, 5.243, 7.967], [2.001, 2.27, 9.51], [4.55, 3.401, 11.814], [8.484, 7.384, 10.688], [6.65, 6.753, 12.62], [5.368, 9.921, 7.797], [7.67, 3.055, 13.819], [7.559, 2.535, 10.421], [3.373, 5.996, 14.166], [0.792, 3.009, 8.618], [7.914, 2.068, 6.343], [8.447, 5.785, 8.476], [2.76, 0.124, 5.603], [0.438, 2.083, 5.833], [8.957, 6.006, 10.025], [2.792, 8.955, 5.189], [1.75, 6.654, 12.102], [8.906, 9.578, 9.598], [2.97, 7.138, 13.127], [8.462, 4.774, 11.039], [0.705, 0.228, 10.208], [0.823, 3.657, 5.448], [5.648, 7.369, 11.525], [5.914, 0.754, 9.774], [9.567, 9.274, 11.871], [5.406, 2.012, 11.857], [2.536, 1.659, 13.055], [3.788, 9.513, 7.99], [1.086, 4.467, 7.899], [6.609, 2.054, 5.338], [2.963, 7.455, 6.02], [5.312, 6.438, 10.219], [4.731, 3.863, 5.713], [3.115, 3.198, 12.652], [4.193, 5.47, 9.548], [4.02, 1.155, 5.184], [1.402, 6.686, 10.507], [0.909, 8.194, 10.092], [6.398, 8.712, 10.965], [8.201, 5.135, 7.02], [9.337, 1.757, 5.59], [6.716, 5.608, 6.45], [9.71, 2.494, 11.954], [8.079, 3.522, 7.047], [2.84, 0.066, 7.222], [6.01, 0.874, 8.213], [4.274, 4.04, 10.35], [5.057, 2.26, 5.871], [9.622, 5.495, 6.249], [8.995, 3.192, 10.754], [6.652, 1.364, 11.049], [3.342, 8.028, 7.497], [1.396, 0.926, 5.143], [5.08, 5.308, 6.438], [2.258, 0.739, 10.124], [1.232, 8.571, 15.087], [7.493, 1.018, 7.534], [2.78, 0.851, 11.659], [5.338, 4.378, 12.801], [1.676, 6.366, 6.037], [2.71, 6.142, 9.73], [7.993, 9.09, 10.918], [9.917, 3.193, 9.421], [4.261, 6.503, 5.64], [3.238, 10.066, 9.485], [2.36, 8.455, 13.885], [0.707, 5.04, 6.386], [10.361, 9.39, 10.347], [0.707, 1.94, 7.415], [0.082, 5.827, 10.148], [5.08, 1.998, 7.483], [7.609, 0.213, 11.725], [9.076, 4.737, 22.318], [5.556, 10.111, 20.187], [5.738, 2.12, 19.819], [3.824, 2.15, 23.424], [7.324, 2.151, 23.426], [1.077, 1.517, 13.636], [5.573, 6.099, 23.799], [2.112, 9.336, 18.285], [2.072, 0.075, 20.083], [8.229, 0.78, 15.184], [8.942, 7.367, 19.497], [7.322, 4.957, 13.311], [0.32, 8.874, 22.042], [9.077, 3.295, 23.848], [3.824, 8.873, 22.04], [2.113, 5.205, 20.023], [6.367, 5.203, 15.087], [3.828, 6.151, 21.84], [7.465, 4.869, 18.216], [3.66, 8.149, 19.015], [7.318, 8.872, 22.041], [9.069, 9.986, 22.326], [7.322, 6.153, 21.84], [9.07, 0.851, 23.798], [0.591, 2.673, 18.644], [0.13, 6.369, 19.679], [5.572, 9.989, 22.329], [7.329, 3.623, 22.032], [2.073, 3.292, 23.842], [0.105, 1.008, 19.783], [7.187, 10.067, 18.12], [7.493, 2.584, 15.738], [9.133, 4.857, 20.201], [0.325, 6.154, 21.839], [5.577, 4.739, 22.317], [5.573, 0.854, 23.805], [0.321, 7.396, 23.429], [9.06, 10.255, 20.262], [3.823, 7.397, 23.428], [3.87, 5.204, 17.984], [9.068, 8.541, 23.853], [5.536, 5.035, 20.212], [9.119, 3.62, 18.431], [5.94, 7.247, 18.938], [7.429, 6.169, 19.718], [0.323, 2.15, 23.422], [2.072, 6.097, 23.795], [3.827, 3.621, 22.03], [2.072, 0.85, 23.796], [0.32, 0.902, 21.839], [3.939, 0.007, 18.076], [7.392, 0.904, 19.613], [7.319, 7.397, 23.43], [0.187, 5.173, 17.968], [2.075, 4.035, 18.141], [2.072, 9.984, 22.323], [5.482, 9.097, 18.332], [3.97, 6.284, 19.64], [5.165, 8.811, 16.267], [3.4, 2.688, 18.766], [5.53, 2.919, 16.147], [0.297, 10.365, 18.134], [3.83, 0.902, 21.841], [2.072, 8.54, 23.851], [4.003, 1.098, 19.764], [8.967, 2.222, 19.917], [7.32, 0.903, 21.842], [0.325, 3.622, 22.028], [5.57, 8.544, 23.857], [2.076, 4.736, 22.317], [9.073, 6.099, 23.797], [5.575, 3.297, 23.843], [4.075, 4.009, 14.801], [2.102, 4.031, 16.129], [0.188, 5.051, 15.614], [1.179, 7.795, 18.983], [10.434, 9.409, 14.506], [4.265, 10.316, 15.204], [0.684, 7.114, 15.5], [9.608, 7.536, 13.4], [3.67, 1.46, 14.243], [5.57, 3.633, 18.272], [7.583, 2.233, 17.872], [2.022, 9.298, 16.292], [9.169, 3.583, 16.315], [9.17, 5.592, 13.938], [5.742, 7.024, 15.55], [9.373, 0.012, 16.697], [9.552, 0.84, 13.282], [4.218, 7.706, 12.236]]}, "structure_after_r2SCAN": {"cell_angstrom": [10.5, 10.5, 29.0], "elements": "O O Si O O O O O O Si Si O Si Si Si O O O Si O O O Si O O O Si Si O O Si O O O Si O Si O O Si O O O O O Si O Si O Si Si O O Si Si Si O O O O O Si O O O O Si Si O O O O Hf O O Hf Hf O O Hf O O O Hf O O O O O O O O O Hf O O O Hf Hf O O Hf O Hf O O Hf O Hf O Hf O O O Hf O Hf Hf O O O O O Hf Hf O Hf Hf Hf Hf O O O O O O Hf O O O O Hf O O Dy O Dy O O Hg O Hg O Dy O O O O Hg Hg Dy O", "tags": "011110111000001011111011111000010110111000100010011000110110111011010101211221211111222112112222112221111222212121111222221121121111112211222222111111111111111111", "positions_angstrom": [[4.499, 5.243, 7.967], [2.024, 2.294, 9.493], [4.688, 3.468, 11.764], [8.548, 7.446, 10.601], [6.71, 6.944, 12.531], [5.368, 9.921, 7.797], [7.734, 3.282, 13.755], [7.637, 2.564, 10.432], [3.533, 6.153, 14.0], [0.792, 3.009, 8.618], [7.914, 2.068, 6.343], [8.447, 5.785, 8.476], [2.76, 0.124, 5.603], [0.438, 2.083, 5.833], [9.006, 6.046, 9.994], [2.792, 8.955, 5.189], [1.791, 6.82, 12.045], [9.027, 9.643, 9.526], [3.091, 7.292, 12.982], [8.505, 4.845, 11.04], [0.808, 0.266, 10.362], [0.823, 3.657, 5.448], [5.724, 7.476, 11.375], [5.929, 0.829, 9.776], [9.653, 9.287, 11.799], [5.526, 2.069, 11.893], [2.697, 1.808, 13.012], [3.788, 9.513, 7.99], [1.086, 4.467, 7.899], [6.609, 2.054, 5.338], [2.963, 7.455, 6.02], [5.406, 6.449, 10.143], [4.731, 3.863, 5.713], [3.238, 3.343, 12.583], [4.255, 5.481, 9.537], [4.02, 1.155, 5.184], [1.457, 6.742, 10.452], [0.981, 8.231, 9.942], [6.476, 8.78, 10.738], [8.201, 5.135, 7.02], [9.337, 1.757, 5.59], [6.716, 5.608, 6.45], [9.798, 2.624, 11.992], [8.079, 3.522, 7.047], [2.84, 0.066, 7.222], [6.01, 0.874, 8.213], [4.39, 4.032, 10.281], [5.057, 2.26, 5.871], [9.622, 5.495, 6.249], [9.045, 3.261, 10.783], [6.725, 1.392, 11.038], [3.342, 8.028, 7.497], [1.396, 0.926, 5.143], [5.08, 5.308, 6.438], [2.346, 0.796, 10.144], [1.483, 8.718, 14.97], [7.493, 1.018, 7.534], [2.963, 0.973, 11.634], [5.483, 4.504, 12.671], [1.676, 6.366, 6.037], [2.772, 6.137, 9.739], [8.078, 9.124, 10.811], [9.935, 3.219, 9.432], [4.261, 6.503, 5.64], [3.269, 10.09, 9.484], [2.573, 8.636, 13.746], [0.707, 5.04, 6.386], [10.459, 9.423, 10.297], [0.707, 1.94, 7.415], [0.131, 5.875, 10.132], [5.08, 1.998, 7.483], [7.69, 0.214, 11.657], [9.359, 5.01, 22.152], [5.841, 10.368, 20.026], [6.002, 2.373, 19.665], [4.107, 2.423, 23.257], [7.607, 2.424, 23.259], [1.241, 1.61, 13.577], [5.856, 6.372, 23.632], [2.404, 9.563, 18.138], [2.349, 0.31, 19.929], [8.492, 0.905, 15.025], [9.229, 7.605, 19.301], [7.397, 5.161, 13.26], [0.603, 9.146, 21.876], [9.36, 3.568, 23.681], [4.107, 9.146, 21.873], [2.392, 5.446, 19.86], [6.344, 5.42, 14.987], [4.111, 6.424, 21.674], [7.744, 5.123, 18.04], [3.955, 8.414, 18.915], [7.601, 9.144, 21.874], [9.352, 10.258, 22.159], [7.605, 6.426, 21.674], [9.352, 1.124, 23.632], [0.869, 2.924, 18.507], [0.404, 6.605, 19.497], [5.855, 10.262, 22.162], [7.611, 3.895, 21.866], [2.356, 3.565, 23.675], [0.386, 1.256, 19.622], [7.461, 10.327, 17.953], [7.74, 2.69, 15.624], [9.408, 5.107, 20.032], [0.607, 6.426, 21.672], [5.86, 5.012, 22.15], [5.856, 1.127, 23.638], [0.604, 7.669, 23.262], [9.343, 10.512, 20.09], [4.105, 7.67, 23.262], [4.141, 5.455, 17.804], [9.351, 8.814, 23.686], [5.815, 5.293, 20.042], [9.385, 3.854, 18.271], [6.219, 7.483, 18.744], [7.707, 6.42, 19.54], [0.605, 2.422, 23.256], [2.355, 6.37, 23.628], [4.109, 3.894, 21.864], [2.355, 1.123, 23.629], [0.603, 1.175, 21.672], [4.214, 0.25, 17.916], [7.664, 1.16, 19.457], [7.602, 7.67, 23.263], [0.444, 5.392, 17.78], [2.347, 4.274, 17.993], [2.355, 10.257, 22.157], [5.769, 9.345, 18.196], [4.246, 6.525, 19.468], [5.419, 9.077, 16.14], [3.674, 2.938, 18.613], [5.778, 3.063, 16.024], [0.603, 10.612, 17.972], [4.113, 1.175, 21.675], [2.355, 8.813, 23.685], [4.276, 1.35, 19.6], [9.245, 2.47, 19.759], [7.602, 1.176, 21.675], [0.607, 3.895, 21.862], [5.852, 8.816, 23.691], [2.359, 5.009, 22.15], [9.356, 6.372, 23.63], [5.858, 3.57, 23.677], [4.282, 4.18, 14.72], [2.348, 4.208, 15.987], [0.428, 5.195, 15.462], [1.486, 7.98, 18.75], [10.659, 9.527, 14.404], [4.502, 10.586, 15.144], [0.955, 7.257, 15.376], [9.729, 7.686, 13.44], [3.82, 1.695, 14.215], [5.849, 3.877, 18.11], [7.816, 2.494, 17.755], [2.284, 9.473, 16.149], [9.424, 3.724, 16.161], [9.245, 5.766, 13.933], [5.817, 7.264, 15.428], [9.669, 0.224, 16.561], [9.78, 0.835, 13.149], [4.274, 7.846, 12.006]]}, "notes_on_the_results": {"known_limit": "Where our DFT code holds a lanthanide's 4f shell in the core, it uses pslibrary's PAW files with an added f projector. That projector was set by agreement with VASP, so a repeat in VASP isn't wholly independent. "}, "run_times": ["melt and quench of 2 cells with the learned potential PET-MAD, 64 runs (162 atoms): 2,277 to 5,205 s each on 4 vCPUs (AMD EPYC, Intel Xeon).", "r²SCAN relaxation in our DFT code, 122 runs (162 atoms): 187 to 1,549 s each on 16 vCPUs (AMD EPYC, Intel Xeon).", "HSE06 single point in our DFT code, 3 runs (162 atoms): 560 to 1,473 s each on 16 vCPUs (AMD EPYC, Intel Xeon)."]}